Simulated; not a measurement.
{"formula": "YAuGeTe3", "space_group": "Cmcm", "property": "Bader charges", "method": {"name": "r²SCAN+rVV10, with Bader's analysis of the density", "program": "our DFT code", "known_error": "In our tests on over 100 crystals, our DFT code's and VASP's mean charges of an element differed by 0.01 e in the median, and by about 0.3 e at most, in perchlorates, where our DFT code's match a calculation with all the electrons."}, "notes": ["Sites are numbered by element in the order of the structure's list, and are given only where an element's atoms differ by 0.05 e or more.", "A Bader charge is not an oxidation state: in a salt it's usually smaller, and in an alloy it also counts how the atoms share the space.", "Our own script averages the atoms' charges, and gives any maximum of the density on a bond between two like atoms of a non-metal or metalloid to those atoms.", "Electrons between the atoms, as in an electride, count as an atom's unless the density has a maximum there.", "The values leave out spin–orbit coupling."], "values": {"mean_charges_e": {"Y": 1.81, "Au": -0.55, "Ge": 0.5, "Te": -0.59}, "charges_of_unlike_sites_e": {"Te1": -0.5, "Te2": -0.63}, "mean_basin_volumes_Å3": {"Y": 15.9, "Au": 23.3, "Ge": 22.9, "Te": 36.5}}, "structure": {"cell": {"a": 4.121, "b": 14.761, "c": 11.288}, "sites": [["Y", "4a", 0, 0, 0], ["Au", "4c", 0, 0.4636, 0.25], ["Ge", "4c", 0, 0.8247, 0.25], ["Te", "4c", 0, 0.0899, 0.25], ["Te", "8f", 0, 0.3503, 0.0538]], "relaxed_in": "r²SCAN+rVV10", "starting_structure": "a calculated one from the Open Quantum Materials Database"}, "ground_state": {"method": "r²SCAN+rVV10", "program": "our DFT code", "energy_above_hull_meV_per_atom": 124, "magnetic_order": "none"}, "run_times": {"this_property": ["Our DFT code, r²SCAN+rVV10 single point with Bader charges (12 atoms, 288 k-points): 23 s on 16 vCPUs (AMD EPYC)."]}}